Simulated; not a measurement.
{"series": "Ni(cyclo[C(CHCH3)CHCHCHCH])*, on the clean faces of conductors", "what_changes": "the face", "about": "These values are gathered from the members' own records, and the series may have further members that aren't given here. A pair of members is compared in the methods that have both. The methods disagree on it if two put it in opposite orders, each by more than any stated margin, and it's otherwise too close to tell if one is within that margin. Signs are counted likewise. A percentage is null where the mean size is within the margin. Agreement between methods doesn't show that they're right.", "quantities": [{"quantity": "the energy of Ni(solid) + 7 CH4(g) → Ni(cyclo[C(CHCH3)CHCHCHCH])* + 10 H2(g), in eV", "methods_and_checks": ["Plane-wave PAW DFT. rev-vdW-DF2 made the structures and vibrations, from starts that learned potentials proposed, and r²SCAN+rVV10, optB88-vdW and RPBE are single points on those structures. optB88-vdW is close kin to rev-vdW-DF2, so their agreement shows little, and RPBE has no dispersion, so it binds large fragments too weakly. A star marks what is adsorbed. Each fragment is alone in its cell on a clean face, where a film that grows is crowded and rough. Energies are electronic, with no zero-point energy unless they say so. Against 9 binding energies of H, O and small molecules on Ru, Rh and Ir, derived from measurements, the mean absolute error was 0.33 eV (29% of the mean size) in rev-vdW-DF2, 0.49 (43%) in r²SCAN+rVV10, 0.33 (29%) in optB88-vdW and 0.29 (25%) in RPBE. In rev-vdW-DF2, all of them were too strong. RPBE's error is mostly that of NH₃ and two alkanes, which it binds too weakly or not at all. In rev-vdW-DF2, 7 differences between them of over 0.2 eV (0.61 on average) were 25% off, and 100% had the right sign. So rev-vdW-DF2 missed our pass mark (0.2 eV and 25%, with differences under 50% off and 85% right in sign). Trends between faces are barely tested. No measured case had a halogen, a precursor or a large ligand, or was on Mo or a compound. In all 26 whole reactions that were checked against tabulated enthalpies (of metal halides, carbonyls and RuO₄), all four methods put the way from the gaseous precursor to the film too far uphill, by a mean 1.6 to 1.9 eV a molecule (47% to 57% of the mean size). Their spread doesn't show this error, and how it's shared among the steps is unknown."], "members": [{"member": "Ni(111)", "note": "It has a ring that lies on the slab, and holds its Ni by only one carbon, so it's well on the way to splitting.", "rev-vdW-DF2": 6.59, "r²SCAN+rVV10": 7.58, "optB88-vdW": 6.63, "RPBE": 9.26}, {"member": "NiAl(100)", "rev-vdW-DF2": 4.77, "r²SCAN+rVV10": 5.62, "optB88-vdW": 4.69, "RPBE": 6.9}, {"member": "NiAl(110)", "rev-vdW-DF2": 6.86, "r²SCAN+rVV10": 7.84, "optB88-vdW": 6.76, "RPBE": 8.8}, {"member": "NiSi(010)", "note": "It is 0.14 eV higher in rev-vdW-DF2 in the lowest pose found with no bond past the usual limit.", "rev-vdW-DF2": 5.06, "r²SCAN+rVV10": 5.6, "optB88-vdW": 5.17, "RPBE": 7.44}, {"member": "NiSi(111)", "rev-vdW-DF2": 4.92, "r²SCAN+rVV10": 5.59, "optB88-vdW": 4.91, "RPBE": 6.96}, {"member": "NiSi₂(111)", "rev-vdW-DF2": 5.74, "r²SCAN+rVV10": 6.55, "optB88-vdW": 5.7, "RPBE": 7.73}, {"member": "Ni₂Al₃(10-11)", "rev-vdW-DF2": 4.77, "r²SCAN+rVV10": 5.57, "optB88-vdW": 4.69, "RPBE": 6.57}, {"member": "δ-Ni₂Si(100)", "rev-vdW-DF2": 5.1, "r²SCAN+rVV10": 5.89, "optB88-vdW": 5.15, "RPBE": 7.35}], "agreement": {"margin": 0.05, "all methods but RPBE": {"on_each_member's_sign": {"agree": 8, "disagree": 0}, "on_each_pair's_order": {"agree": 21, "disagree": 0, "too_close_to_tell": 7}}, "all methods": {"on_each_member's_sign": {"agree": 8, "disagree": 0}, "on_each_pair's_order": {"agree": 20, "disagree": 2, "too_close_to_tell": 6}}, "r²SCAN+rVV10 against rev-vdW-DF2": {"on_each_member's_sign": {"agree": 8, "disagree": 0}, "on_each_pair's_order": {"agree": 21, "disagree": 0, "too_close_to_tell": 7}, "mean_difference": 0.804, "mean_absolute_difference_as_percent_of_the_mean_size": 14.7, "mean_absolute_difference_in_changes_between_members_as_percent_of_their_mean_size": 18.6}, "optB88-vdW against rev-vdW-DF2": {"on_each_member's_sign": {"agree": 8, "disagree": 0}, "on_each_pair's_order": {"agree": 26, "disagree": 0, "too_close_to_tell": 2}, "mean_difference": -0.0137, "mean_absolute_difference_as_percent_of_the_mean_size": 1.2, "mean_absolute_difference_in_changes_between_members_as_percent_of_their_mean_size": 9.6}, "RPBE against rev-vdW-DF2": {"on_each_member's_sign": {"agree": 8, "disagree": 0}, "on_each_pair's_order": {"agree": 25, "disagree": 1, "too_close_to_tell": 2}, "mean_difference": 2.15, "mean_absolute_difference_as_percent_of_the_mean_size": 39.3, "mean_absolute_difference_in_changes_between_members_as_percent_of_their_mean_size": 34.9}}}]}